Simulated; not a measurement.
{"fragment": "CH3I", "formula": "CH3I", "face": "RhAl(110)", "about": "Part of a network of reactions for the thermal atomic layer deposition of RhAl on itself. The slab was cut from the crystal at rev-vdW-DF2's lattice (a = 2.990 Å), and is 6.4 Å thick, with its lowest 50% of atoms held and Al and Rh outermost. In rev-vdW-DF2 it had the lowest surface energy of 8 endings of 5 low-index faces that aren't polar, each in its smallest cell, at chemical potentials midway between those of the film's equilibria with its two neighbouring solids. In rev-vdW-DF2's tests of this slab with Cl, CO and an adatom, a finer k-mesh than the energies' moved an energy of adsorption by up to 0.04 eV (2.3%), a wider cell (where the site was the same) by 0.009 eV (0.5%), and more held layers by 0.06 eV (3.7%), where the percentages are of those energies' mean size.", "method": "Plane-wave PAW DFT. rev-vdW-DF2 made the structures and vibrations, from starts that learned potentials proposed, and r²SCAN+rVV10, optB88-vdW and RPBE are single points on those structures. optB88-vdW is close kin to rev-vdW-DF2, so their agreement shows little, and RPBE has no dispersion, so it binds large fragments too weakly. A star marks what is adsorbed. Each fragment is alone in its cell on a clean face, where a film that grows is crowded and rough. Energies are electronic, with no zero-point energy unless they say so. The slab is Al32Rh32, with its lowest 32 atoms held, in a cell of 1.01 nm² by 25 Å, with a dipole correction. Its k-mesh is 2×2 shifted for structures and 3×3 for energies, which are extrapolated from a Gaussian smearing of 0.2 eV. Each energy had a search for lower electronic states. rev-vdW-DF2's also tested for a magnet, and the other methods have spin only where it found one. Free molecules and solids were relaxed in rev-vdW-DF2 too, in cells and meshes of their own, and each method has one cutoff for them and the slab. Atoms count as bonded within 1.22 times the sum of their covalent radii plus 0.1 Å, and hollows of different stacking aren't told apart. Wavenumbers are with the slab held still, so by the reduced mass the stretch of a bond to one of its atoms is too low, by up to about half where that atom is much the lighter.", "search": "The learned potential PET-MAD relaxed 40 starts, which were made by docking it at random sites. It then tried 16 changes to the lowest. Another learned potential relaxed 96 more starts. DFT relaxed 5 of the proposed structures.", "known_errors": ["Against 9 binding energies of H, O and small molecules on Ru, Rh and Ir, derived from measurements, the mean absolute error was 0.33 eV (29% of the mean size) in rev-vdW-DF2, 0.49 (43%) in r²SCAN+rVV10, 0.33 (29%) in optB88-vdW and 0.29 (25%) in RPBE. In rev-vdW-DF2, all of them were too strong. RPBE's error is mostly that of NH₃ and two alkanes, which it binds too weakly or not at all. In rev-vdW-DF2, 7 differences between them of over 0.2 eV (0.61 on average) were 25% off, and 100% had the right sign. So rev-vdW-DF2 missed our pass mark (0.2 eV and 25%, with differences under 50% off and 85% right in sign). Trends between faces are barely tested. No measured case had a halogen, a precursor or a large ligand, or was on Mo or a compound.", "A random 75 early fragments were searched again, about three times as hard and from another seed. In rev-vdW-DF2 that found a state over 0.1 eV lower (3% of a mean formation energy) in 6 of them, by at most 0.8 eV. The larger ones among them had had about 50 to 65 starts on PET-MAD, where later ones have 112."], "adsorption_energy_eV": {"reaction": "CH3I(g) → CH3I*", "rev-vdW-DF2": -0.92, "r²SCAN+rVV10": -1.05, "optB88-vdW": -0.92, "RPBE": -0.28, "range": "0.77 eV, 97% of their mean size (0.13 eV without RPBE)", "signs": "agree"}, "formation_energy_eV": {"reaction": "CH4(g) + HI(g) → CH3I* + H2(g)", "rev-vdW-DF2": -0.26, "r²SCAN+rVV10": -0.32, "optB88-vdW": -0.28, "RPBE": 0.46, "range": "0.78 eV, 236% of their mean size (0.06 eV without RPBE)", "signs": "differ, but only by RPBE's"}, "desorption": {"about": "Whole, by detailed balance with an ideal gas, assuming that every collision sticks with no barrier, on 15 sites a nm². It may react sooner. The adsorbate's atoms vibrate harmonically on a rigid slab, with imaginary modes and those under 50 cm⁻¹ raised to that, which understates the entropy of what is loosely bound.", "°C": [200, 300, 400], "rev-vdW-DF2_zero_point_change_on_adsorbing_eV": 0.02, "free_energy_of_adsorption_at_10_Pa_eV": {"rev-vdW-DF2": [0.21, 0.43, 0.65], "r²SCAN+rVV10": [0.08, 0.3, 0.52], "optB88-vdW": [0.22, 0.44, 0.66], "RPBE": [0.85, 1.07, 1.29]}, "log10_rate_constant_per_s": {"rev-vdW-DF2": [6.1, 7.6, 8.6], "r²SCAN+rVV10": [4.7, 6.4, 7.6], "optB88-vdW": [6.1, 7.6, 8.7], "RPBE": [12.9, 13.2, 13.4], "range": [8.2, 6.8, 5.8], "range_without_RPBE": [1.4, 1.2, 1.1]}}, "in_rev-vdW-DF2": {"bonded": "I to 1 Rh", "bonds_to_the_slab_Å": {"I5–Rh(s)": [2.7]}, "own_bonds_Å": {"C1–H2": 1.09, "C1–H3": 1.09, "C1–H4": 1.09, "C1–I5": 2.18}, "bader_charge_e": 0.12, "bader_charges_e": {"C1": -0.17, "H2": 0.06, "H3": 0.05, "H4": 0.05, "I5": 0.13}, "work_function_eV": {"clean": 5.05, "with_it": 4.24}, "d_band_centre_of_the_bonded_atoms_when_clean_eV": -1.61, "largest_move_of_a_slab_atom_Å": 0.12, "wavenumbers_cm-1": "26 32 36 97 107 120 461 843 847 1204 1392 1399 2974 3094 3099", "poses_and_their_eV_above_it_on_the_structures_mesh": [["I to 1 Rh", 0.0], ["I to 2 Rh", 0.1]], "structure_Å": "C1 0.00 0.00 3.48; H2 -0.24 0.95 3.00; H3 -0.20 0.00 4.56; H4 1.02 -0.33 3.25; I5 -1.34 -1.48 2.60; Rh(s) -1.13 -1.16 -0.07"}, "run_times": ["a search for a fragment's poses with the learned potential PET-MAD (69 atoms): 68 s on 16 vCPUs (AMD EPYC).", "relaxations with a learned potential, and not DFT (69 atoms): 18 s on one shared H100.", "rev-vdW-DF2 relaxation of a slab, 6 runs (64 to 69 atoms): 21 to 314 s each on 16 vCPUs (AMD EPYC, Intel Xeon).", "rev-vdW-DF2 single point on a slab, with a search for lower electronic states, 4 runs (64 to 69 atoms): 12 to 153 s each on 16 vCPUs (AMD EPYC).", "r²SCAN+rVV10 single point on a slab, with a search for lower electronic states, 2 runs (64 to 69 atoms): 72 to 280 s each on 16 vCPUs (AMD EPYC, Intel Xeon).", "optB88-vdW single point on a slab, with a search for lower electronic states, 2 runs (64 to 69 atoms): 21 to 85 s each on 16 vCPUs (AMD EPYC, Intel Xeon).", "RPBE single point on a slab, with a search for lower electronic states, 2 runs (64 to 69 atoms): 18 to 80 s each on 16 vCPUs (AMD EPYC, Intel Xeon).", "rev-vdW-DF2 force constants of an adsorbate by finite differences in the DFT code (69 atoms): 357 s on 16 vCPUs (AMD EPYC)."]}